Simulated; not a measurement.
{"formula": "Cs3BiV2O8", "space_group": "P-3m1", "property": "band gap under pressure", "method": {"name": "r²SCAN, from cells of slightly less and more volume with the shape and atoms relaxed, at 0 K", "program": "dft", "known_error": "In our tests of r²SCAN on nine mostly stiff crystals without moments, the gap's dE/d ln V was on average 1.0 eV from the measured one and its dE/dP 7 meV per GPa, though a soft crystal's error per GPa can be many times that."}, "notes": ["The slopes leave out spin–orbit coupling, which can change them.", "The remaining notes are on the crystal's structure and ground state.", "With spin–orbit coupling a gap in r²SCAN is usually too narrow, so it needn't be nearer the real one than the gap without."], "structure": {"cell": {"a": 6.184, "c": 8.299}, "sites": [["Cs", "1a", 0, 0, 0], ["Cs", "2d", "1/3", "2/3", 0.2815], ["Bi", "1b", 0, 0, 0.5], ["V", "2d", "1/3", "2/3", 0.7301], ["O", "2d", "1/3", "2/3", 0.9293], ["O", "6i", 0.1794, 0.8206, 0.6634]], "relaxed_in": "r²SCAN", "starting_structure": "a calculated one from the Alexandria database"}, "values": {"gap_slope_with_pressure_meV_per_GPa": -23.8, "gap_slope_with_log_volume_eV": 1.06, "least_direct_gap_slope_with_log_volume_eV": 1.04, "hydrostatic_bulk_modulus_GPa": 44.5}, "ground_state": {"method": "r²SCAN", "program": "dft", "energy_above_hull_meV_per_atom": 0, "band_gap_eV": 3.84, "band_gap_with_spin_orbit_eV": 3.31, "magnetic_order": "none"}, "notes_on_the_results": {"notes": ["With 2% less and more volume (steps of 0.02 in ln V), and the shape and atoms relaxed, the pressure changes by +0.93 and −0.85 GPa, which is a bulk modulus of 44.5 GPa. Each 1% of volume changes a by 0.21% and c by 0.58%.", "The r²SCAN gap changes by −22 meV when squeezed and by +20 meV when stretched, so dE/d ln V is 1.06 eV and dE/dP is −23.8 meV per GPa.", "The gap stays direct, so the least direct gap has nearly the same slope.", "The remaining notes are on the crystal's structure and ground state.", "Without spin–orbit coupling, a wide gap in r²SCAN of an oxide of Bi is typically within about 10% of the measured edge of absorption."]}, "run_times": {"this_property": ["r²SCAN relaxation in a fixed cell, 7 runs (14 atoms, 144 k-points): from 9 s to 22 s (both of those: 3 steps) on 16 vCPUs (Intel Xeon), summing to 1.7 min.", "r²SCAN single point with band energies, 3 runs (14 atoms, 36 k-points, bands at 36 k-points): 17 to 19 s each on 4 vCPUs (Intel Xeon), summing to 54 s.", "Together these used 31 vCPU-minutes."]}}